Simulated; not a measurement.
{"formula": "Sb2(SO4)3", "space_group": "R-3c", "property": "phonon spectrum", "method": {"name": "harmonic phonons by finite displacements in r²SCAN", "program": "Our DFT code for the forces and phonopy 4.13 for the interpolation, with our own scripts for the force constants and sums", "known_error": "In our tests of r²SCAN, 11 of 136 crystals with a measured structure had an imaginary mode, and in 7 crystals whose lowest mode was at 20i to 73i cm⁻¹, VASP's lay within 9 cm⁻¹ of it."}, "notes": ["The force constants are from frozen waves at 4 distinct wavevectors, on a superlattice that is at least 17 Å across.", "The LO–TO splitting is from Born charges and ε∞ found by perturbation theory in our DFT code with r²SCAN.", "The optical frequencies at Γ are without the shift of the longitudinal modes.", "The zone's boundary is listed only where a wave doubles the cell.", "The dispersion's lines are in the reciprocal axes of the conventional cell, and run from Γ up to the wave that doubles the primitive cell. A point with * is interpolated, which is least sure for the lowest branches, and can make a real mode imaginary. At ζ = 0 the longitudinal modes have their shift for that direction. A mode with * that lies below the lowest calculated one may be the interpolation's own error. Only the lowest and the highest modes are listed, and … stands for the rest.", "A negative frequency is an imaginary one.", "Wavevectors q are in the reciprocal axes of the conventional cell.", "The values leave out spin–orbit coupling.", "The remaining notes are on the crystal's structure and ground state.", "The gap in r²SCAN is typically 20 to 30% too narrow, by our tests.", "With spin–orbit coupling a gap in r²SCAN is usually too narrow, so it needn't be nearer the real one than the gap without."], "caution": "Some of these results are doubtful; see the notes after them.", "values": {"has_imaginary_modes": true, "most_imaginary_frequency_cm-1": -31, "most_imaginary_at": "q = (0, 1/2, 1)", "highest_frequency_cm-1": 1310, "optical_frequencies_at_gamma_cm-1": [21, 30, 30, 37, 37, 64, 68, 72, 84, 84, 88, 88, 94, 103, 103, 106, 110, 112, 112, 121, 121, 122, 137, 137, 141, 141, 149, 169, 175, 175, 182, 182, 197, 197, 201, 241, 241, 241, 265, 278, 278, 286, 286, 301, 347, 395, 398, 398, 404, 404, 406, 464, 464, 472, 472, 479, 497, 583, 583, 589, 589, 589, 592, 602, 602, 603, 603, 603, 611, 623, 623, 625, 631, 631, 643, 924, 924, 927, 927, 963, 963, 976, 976, 991, 1006, 1022, 1044, 1104, 1104, 1121, 1128, 1128, 1203, 1222, 1222, 1236, 1236, 1241, 1285], "highest_longitudinal_frequency_at_gamma_cm-1": 1310, "frequencies_at_zone_boundary_cm-1": {"q = (0, 1/2, 1)": [-31, -30, 17, 20, 23, 25, 41, 45, 57, 76, 76, 78, 81, 82, 88, 89, 96, 98, 102, 107, 114, 121, 122, 126, 130, 131, 139, 139, 149, 169, 172, 174, 175, 181, 185, 187, 213, 225, 230, 236, 250, 254, 267, 281, 306, 310, 312, 331, 398, 398, 400, 401, 404, 406, 464, 470, 477, 479, 480, 481, 584, 586, 586, 590, 590, 591, 601, 603, 604, 604, 604, 606, 622, 629, 630, 632, 633, 640, 923, 926, 944, 956, 961, 965, 970, 978, 999, 1000, 1025, 1035, 1110, 1126, 1129, 1131, 1149, 1186, 1218, 1237, 1237, 1239, 1280, 1285], "q = (1/2, 0, 1/2)": [-28, -28, 32, 32, 39, 39, 49, 49, 56, 56, 70, 70, 75, 75, 90, 90, 104, 104, 113, 113, 119, 119, 122, 122, 135, 135, 139, 139, 146, 146, 172, 172, 183, 183, 186, 186, 214, 214, 237, 237, 255, 255, 287, 287, 307, 307, 321, 321, 396, 396, 402, 402, 404, 404, 470, 470, 476, 476, 483, 483, 584, 584, 588, 588, 591, 591, 602, 602, 604, 604, 605, 605, 625, 625, 627, 627, 638, 638, 925, 925, 944, 944, 966, 966, 982, 982, 1010, 1010, 1020, 1020, 1120, 1120, 1126, 1126, 1183, 1183, 1228, 1228, 1234, 1234, 1276, 1276], "q = (0, 0, 3/2)": [-25, -25, -25, -25, 37, 37, 64, 64, 65, 65, 65, 65, 88, 88, 104, 104, 104, 104, 106, 106, 118, 118, 118, 118, 133, 133, 133, 133, 135, 135, 174, 174, 174, 174, 185, 185, 230, 230, 230, 230, 255, 255, 280, 280, 280, 280, 345, 345, 402, 402, 402, 402, 403, 403, 468, 468, 468, 468, 485, 485, 586, 586, 586, 586, 592, 592, 603, 603, 603, 603, 606, 606, 627, 627, 627, 627, 643, 643, 925, 925, 925, 925, 970, 970, 970, 970, 994, 994, 1049, 1049, 1115, 1115, 1115, 1115, 1172, 1172, 1230, 1230, 1230, 1230, 1300, 1300]}, "dispersion_cm-1": {"(ζ, 0, 0)": {"ζ = 0": [0, 0, 0, 21, 30, 30, 37, 37, 64, 68, 72, 84, 84, 89, 89, 94, 103, 103, 106, 110, 112, "…", 1203, 1222, 1222, 1236, 1236, 1241, 1285], "ζ = 1/2*": [-35, -27, -16, 34, 39, 42, 49, 51, 52, 59, 68, 75, 75, 81, 89, "…", 1226, 1234, 1239, 1274, 1281], "ζ = 3/4*": [-34, -31, -19, 31, 32, 34, 41, 59, 64, 65, 77, 78, 83, 85, 91, "…", 1229, 1233, 1239, 1288, 1292], "ζ = 3/2": [-31, -30, 17, 20, 23, 25, 41, 45, 57, 76, 76, 78, 81, 82, 88, 89, "…", 1237, 1237, 1239, 1280, 1285]}, "(ζ, ζ, 0)": {"ζ = 0": [0, 0, 0, 21, 30, 30, 37, 37, 64, 68, 72, 84, 84, 89, 89, 94, 103, 103, 106, 110, 112, "…", 1203, 1222, 1222, 1236, 1236, 1241, 1285], "ζ = 7/24*": [-36, -29, -22, 25, 30, 34, 48, 55, 59, 65, 70, 75, 78, 83, 86, "…", 1229, 1234, 1240, 1273, 1280], "ζ = 1/3*": [-36, -27, -23, 24, 32, 33, 41, 58, 59, 66, 69, 78, 78, 79, 86, "…", 1231, 1235, 1240, 1277, 1279], "ζ = 1/2": [-31, -30, 17, 20, 23, 25, 41, 45, 57, 76, 76, 78, 81, 82, 88, 89, "…", 1237, 1237, 1239, 1280, 1285]}, "(0, 0, ζ)": {"ζ = 0": [0, 0, 0, 21, 30, 30, 37, 37, 64, 68, 73, 84, 84, 89, 89, 94, 103, 103, 107, 110, 112, 112, 121, 121, "…", 1203, 1222, 1222, 1236, 1236, 1285, 1310], "ζ = 3/4*": [-32, -32, 25, 25, 27, 30, 49, 49, 65, 68, 78, 80, 80, 89, 94, 94, 104, 104, 104, 114, 114, 116, "…", 1198, 1225, 1225, 1234, 1234, 1290, 1307], "ζ = 1*": [-34, -34, 17, 17, 32, 35, 55, 55, 64, 67, 75, 75, 82, 88, 98, 98, 104, 105, 105, 113, 116, 116, "…", 1192, 1227, 1227, 1233, 1233, 1293, 1305], "ζ = 3/2": [-25, -25, -25, -25, 37, 37, 65, 65, 65, 65, 65, 65, 89, 89, 104, 104, 104, 104, 106, 106, 118, 118, 118, 118, 133, 133, 133, 133, 135, 135, 174, 174, 174, 174, 185, 185, 230, 230, 230, 230, 255, 255, 280, 280, 280, 280, "…", 1049, 1049, 1115, 1115, 1115, 1115, 1172, 1172, 1230, 1230, 1230, 1230, 1300, 1300]}}, "density_of_states": {"bin_width_cm-1": 100, "percent_of_modes": [14, 19, 9, 5, 10, 6, 12, 0, 0, 9, 3, 6, 6, 0], "percent_imaginary": 2.6}, "mean_frequency_cm-1": null, "zero_point_energy_meV_per_atom": null, "vibrational_entropy_J_per_K_mol_atoms": null, "isochoric_heat_capacity_J_per_K_mol_atoms": null}, "structure": {"cell": {"a": 9.269, "c": 20.336}, "sites": [["Sb", "12c", 0, 0, 0.1477], ["S", "18e", 0.3459, 0, 0.25], ["O", "36f", 0.0007, 0.2634, 0.1896], ["O", "36f", 0.0364, 0.1832, 0.5815]], "relaxed_in": "r²SCAN", "starting_structure": "a calculated one from the Alexandria database"}, "ground_state": {"method": "r²SCAN", "program": "our DFT code", "energy_above_hull_meV_per_atom": 18, "magnetic_order": "none"}, "notes_on_the_results": {"notes": ["There are imaginary modes at 3 of the 4 wavevectors that were calculated. The lowest calculated mode is 31i cm⁻¹ at q = (0, 1/2, 1). It has 49% of its kinetic energy on O, 37% on Sb and 14% on S. O moves furthest. So the crystal would distort at 0 K, unless zero-point motion prevents it. Heat can make such a structure stable, which harmonic phonons can't show.", "The sums over the modes don't count as values, since they need every mode to be real. With every imaginary mode, which is 2.7% of all, taken as a real one of the same size, the sums over the zone give a mean frequency of 482 cm⁻¹, a zero-point energy of 89.6 meV per atom, and at 298 K an entropy of 21.5 and a heat capacity of 16.3 J/(K·mol of atoms). The lowest gap in the spectrum runs from 347 to 395 cm⁻¹.", "The remaining notes are on the crystal's structure and ground state.", "The crystal lies 18 meV per atom above another structure of this formula, one from OQMD in space group P2_1/c."]}, "run_times": {"this_property": ["Our DFT code, r²SCAN single point (34 atoms, 32 k-points): 20 s on 4 vCPUs (Intel Xeon).", "Our DFT code, r²SCAN single point, 81 runs: from 11 s (34 atoms, 32 k-points) to 68 s (68 atoms, 16 k-points) on 16 vCPUs, summing to 48 min.", "Our DFT code, r²SCAN DFPT permittivity and Born charges with their ground state (34 atoms, 3×3×3 k-mesh, further k-points of its own for the field's response): 29 s on 16 vCPUs (Intel Xeon).", "phonopy, phonon spectrum and thermal properties from given force constants (34 atoms): 14 s on 4 vCPUs (Intel Xeon).", "phonopy, phonon density of states from given force constants (34 atoms): 3 s on 4 vCPUs (Intel Xeon).", "phonopy, phonon dispersion from given force constants (34 atoms): 2 s on 4 vCPUs (Intel Xeon).", "Together these used 13 vCPU-hours."]}}